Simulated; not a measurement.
{"material": "Co(0001) on Sc₂Si₂O₇(110) (thortveitite structure)", "family": "metal films on oxides and halides", "design": {"metal": "Co(0001)", "substrate": "Sc2Si2O7(110)"}, "interface": "Co(0001) on Sc₂Si₂O₇(110) (thortveitite structure)", "metal_structure": "hcp", "model": "A clean film on a clean face, at 0 K. It is strained to a common cell with at least six of its atoms to a layer, and never to a smaller one or a multiple of that, even where the two lattices match, so it usually meets the face at many different sites. The work of adhesion is the work to part them, or twice the metal's surface energy if that is less. The contact angle follows from it by the Young–Dupré equation.", "method": "r²SCAN+rVV10 with PAW at 450 eV, in the DFT code. The learned potential PET-MAD searched for the face's reconstruction and the film's placing, and DFT relaxed the lowest that it found, with the ceramic's lower half held and the film's outer layers rigid. There is no dipole correction. Each material's crystal and surface energy, and an insulator's band edges, were calculated once beforehand, and aren't among this design's timed runs.", "check_against_measurements": {"summary": "The work of adhesion was compared with published wetting, mostly read at second hand (Harding 1970, Ogino 1973, Li 1992, Gladkikh 2015, and others). Nearly all is of liquid drops, whose works were divided by 0.78, the median ratio of the liquids' measured tensions to the calculated surface energies. On 46 pairs, changes were 0.73 J/m² off, against 0.84 for predicting none, but changes of substrate alone were no better than predicting none, and Fe, Co and Ni on silica came out about 1 J/m² too low. So the least change is supported only for a change of metal. A single contact angle, fitted to all pairs, does better, at 0.60. Pairs that reacted in the laboratory were left out, though some are allowed here, such as Ti on MgO. The angle was not scored, and the height and the barrier are unchecked. Three pairs that were found later, on Y₂O₃ and BaTiO₃, were missed by 0.4 to 0.6 J/m², and leave those figures nearly as they are. Only 16 of the listed crystals were compared, so the rest are unchecked, as are films of Sb, Bi and compounds.", "properties": {"work of adhesion": {"bar": "missed, with an error in a change of 0.73 J/m² where at most 0.45 was allowed, and 73% of signs right where 80% were needed", "least_change_taken_as_resolved": "0.8 J/m²"}}, "failed": {"a work of adhesion's change between two substrates": "an error in a change of 0.68 J/m², against a bar of 0.45 and 0.60 for predicting no change"}}, "warnings": ["The pair was screened for reactions by a potential with no spin, which can miss this metal's."], "work_of_adhesion_J_per_m2": 0.96, "work_to_part_J_per_m2": 0.96, "work_to_part_before_sides_relax_J_per_m2": 1.26, "work_to_part_by_PET_MAD_J_per_m2": 1.14, "contact_angle_degrees": 129, "metal_surface_energy_J_per_m2": 2.55, "ceramic_surface_energy_mean_of_both_faces_J_per_m2": 1.24, "first_layer_above_highest_ceramic_atom_angstrom": 1.99, "first_layer_to_nearest_ceramic_atom": {"Co–O": {"least_angstrom": 2.09, "mean_angstrom": 2.57}, "Co–Sc": {"least_angstrom": 2.74, "mean_angstrom": 3.22}, "Co–Si": {"least_angstrom": 3.01, "mean_angstrom": 3.63}}, "in_the_top_angstrom_of_a_cell_of_the_bare_face": "2 O, 1 Sc and 1 Si", "area_angstrom2": 49.5, "film_principal_strains": [0.0526, -0.0064], "angle_as_laid_between_film_shortest_in_plane_bond_and_face_shortest_repeat_degrees": 13.1, "k_mesh": [4, 4, 1], "electron_barrier_with_HSE06_edges_eV": 1.96, "ceramic_HSE06_gap_on_its_mesh_eV": 6.42, "barrier_range_over_the_middle_atoms_eV": 0.36, "barrier_definition": "The bulk's HSE06 conduction edge, lined up on the electrostatic potential at the slab's middle atoms, less the slab's r²SCAN+rVV10 Fermi level. The range is the span of those atoms' line-ups. That span is between single sites of a thin, relaxed slab, and isn't the mean's error. In 173 test designs the innermost atoms alone moved the mean by at most about 0.25 eV.", "bulk_HSE06_and_r2SCAN_edges_seconds_on_16_CPUs": 15, "crystals": ["Sc₂Si₂O₇ is indexed in C2/m, with a = 6.503 Å, b = 8.477 Å, c = 4.677 Å, β = 102.8°, as DFT relaxed it. It started from the Crystallography Open Database's entry 1528085, which PET-MAD relaxed first."], "structure_relaxed_by_PET_MAD": {"cell_angstrom": [[3.958, 5.293, 0.0], [-5.395, 5.293, 0.0], [0.0, 0.0, 27.957]], "elements": ["O", "O", "O", "O", "Sc", "Sc", "Si", "Si", "O", "O", "O", "O", "O", "O", "Si", "Si", "Sc", "Sc", "O", "O", "O", "O", "O", "O", "O", "O", "Sc", "Sc", "Si", "Si", "O", "O", "O", "O", "O", "O", "Si", "Si", "Sc", "Sc", "O", "O", "O", "O", "Co", "Co", "Co", "Co", "Co", "Co", "Co", "Co", "Co", "Co", "Co", "Co", "Co", "Co", "Co", "Co", "Co", "Co", "Co", "Co", "Co", "Co", "Co", "Co", "Co", "Co", "Co", "Co", "Co", "Co", "Co", "Co", "Co", "Co", "Co", "Co"], "positions_angstrom": [[1.782, 2.841, 5.71], [-2.895, 2.841, 5.71], [-0.63, 5.862, 5.5], [0.089, 0.569, 5.5], [2.635, 4.608, 6.15], [-2.041, 4.608, 6.15], [1.006, 1.584, 6.372], [0.288, 6.877, 6.372], [-3.303, 5.864, 7.137], [1.374, 5.864, 7.137], [0.073, 2.179, 7.575], [-0.645, 7.473, 7.575], [-2.154, 9.6, 8.031], [-1.436, 4.307, 8.031], [-1.263, 8.415, 8.72], [-0.545, 3.122, 8.72], [-2.869, 5.521, 9.165], [1.808, 5.521, 9.165], [0.653, 3.803, 9.593], [-0.065, 9.096, 9.593], [-2.212, 7.425, 9.595], [-1.494, 2.132, 9.595], [-4.272, 6.277, 10.578], [0.432, 6.265, 10.594], [2.924, 4.622, 10.776], [-1.774, 4.665, 10.786], [1.771, 2.898, 11.066], [-2.899, 2.902, 11.096], [-0.494, 5.317, 11.542], [-5.148, 5.285, 11.53], [0.35, 4.151, 12.306], [-0.249, 9.495, 12.302], [-1.035, 6.397, 12.629], [-0.371, 1.001, 12.636], [-3.187, 7.809, 13.082], [-2.467, 2.47, 13.131], [-1.975, 6.983, 13.794], [-1.374, 1.458, 13.802], [0.978, 3.718, 14.243], [-3.482, 3.902, 14.285], [-0.496, 2.386, 14.796], [-1.148, 8.062, 14.681], [-2.53, 5.726, 14.653], [1.981, 5.446, 14.554], [-0.69, 10.854, 16.73], [-1.432, 8.496, 16.552], [1.694, 11.368, 16.583], [-2.43, 12.729, 16.635], [-3.307, 10.356, 16.51], [0.013, 13.231, 16.757], [-4.309, 14.362, 16.83], [-5.041, 12.071, 16.717], [-1.79, 15.032, 16.739], [-1.132, 12.276, 18.58], [-1.894, 9.9, 18.469], [1.453, 12.849, 18.52], [-2.852, 14.029, 18.586], [-3.606, 11.715, 18.507], [-0.361, 14.685, 18.533], [0.672, 10.548, 18.583], [-5.494, 13.459, 18.563], [-2.236, 16.408, 18.546], [-0.743, 10.892, 20.454], [-1.463, 8.539, 20.454], [1.776, 11.48, 20.454], [-2.541, 12.656, 20.454], [-3.261, 10.304, 20.454], [-0.023, 13.245, 20.454], [-4.339, 14.421, 20.454], [-5.059, 12.068, 20.454], [-1.821, 15.009, 20.454], [-1.102, 12.264, 22.457], [-1.822, 9.912, 22.457], [1.416, 12.853, 22.457], [-2.9, 14.029, 22.457], [-3.62, 11.676, 22.457], [-0.382, 14.617, 22.457], [0.696, 10.5, 22.457], [-5.419, 13.441, 22.457], [-2.18, 16.382, 22.457]]}, "structure_relaxed_by_DFT": {"cell_angstrom": [[3.958, 5.293, 0.0], [-5.395, 5.293, 0.0], [0.0, 0.0, 27.957]], "elements": ["O", "O", "O", "O", "Sc", "Sc", "Si", "Si", "O", "O", "O", "O", "O", "O", "Si", "Si", "Sc", "Sc", "O", "O", "O", "O", "O", "O", "O", "O", "Sc", "Sc", "Si", "Si", "O", "O", "O", "O", "O", "O", "Si", "Si", "Sc", "Sc", "O", "O", "O", "O", "Co", "Co", "Co", "Co", "Co", "Co", "Co", "Co", "Co", "Co", "Co", "Co", "Co", "Co", "Co", "Co", "Co", "Co", "Co", "Co", "Co", "Co", "Co", "Co", "Co", "Co", "Co", "Co", "Co", "Co", "Co", "Co", "Co", "Co", "Co", "Co"], "positions_angstrom": [[1.782, 2.841, 5.71], [-2.895, 2.841, 5.71], [-0.63, 5.862, 5.5], [0.089, 0.569, 5.5], [2.635, 4.608, 6.15], [-2.041, 4.608, 6.15], [1.006, 1.584, 6.372], [0.288, 6.877, 6.372], [-3.303, 5.864, 7.137], [1.374, 5.864, 7.137], [0.073, 2.179, 7.575], [-0.645, 7.473, 7.575], [-2.154, 9.6, 8.031], [-1.436, 4.307, 8.031], [-1.263, 8.415, 8.72], [-0.545, 3.122, 8.72], [-2.869, 5.521, 9.165], [1.808, 5.521, 9.165], [0.653, 3.803, 9.593], [-0.065, 9.096, 9.593], [-2.212, 7.425, 9.595], [-1.494, 2.132, 9.595], [-4.256, 6.265, 10.555], [0.434, 6.27, 10.573], [2.919, 4.634, 10.752], [-1.773, 4.663, 10.764], [1.776, 2.894, 11.068], [-2.898, 2.907, 11.116], [-0.49, 5.314, 11.52], [-5.156, 5.296, 11.515], [0.364, 4.145, 12.265], [-0.292, 9.476, 12.288], [-1.01, 6.393, 12.609], [-0.346, 1.075, 12.575], [-3.117, 7.884, 13.059], [-2.385, 2.586, 13.147], [-1.982, 6.946, 13.769], [-1.302, 1.533, 13.791], [1.038, 3.79, 14.171], [-3.544, 3.894, 14.268], [-0.349, 2.388, 14.794], [-1.103, 7.926, 14.708], [-2.665, 5.714, 14.54], [1.972, 5.53, 14.463], [-0.911, 10.826, 16.889], [-1.621, 8.486, 16.65], [1.519, 11.365, 16.706], [-2.622, 12.755, 16.73], [-3.429, 10.347, 16.622], [-0.194, 13.242, 16.845], [-4.453, 14.336, 16.955], [-5.244, 12.08, 16.769], [-1.972, 15.058, 16.871], [-1.328, 12.318, 18.72], [-2.075, 9.951, 18.672], [1.22, 12.9, 18.644], [-3.052, 14.089, 18.772], [-3.823, 11.775, 18.615], [-0.546, 14.711, 18.696], [0.498, 10.58, 18.744], [-5.689, 13.514, 18.716], [-2.412, 16.465, 18.686], [-0.879, 10.835, 20.708], [-1.599, 8.483, 20.708], [1.639, 11.424, 20.708], [-2.677, 12.6, 20.708], [-3.397, 10.247, 20.708], [-0.159, 13.188, 20.708], [-4.476, 14.364, 20.708], [-5.196, 12.012, 20.708], [-1.957, 14.952, 20.708], [-1.238, 12.208, 22.711], [-1.958, 9.855, 22.711], [1.28, 12.796, 22.711], [-3.037, 13.972, 22.711], [-3.757, 11.62, 22.711], [-0.518, 14.56, 22.711], [0.56, 10.443, 22.711], [-5.555, 13.384, 22.711], [-2.317, 16.325, 22.711]]}, "run_times": ["search of a film's placings with PET-MAD (80 atoms): 70 s on 16 vCPUs (Intel Xeon).", "r²SCAN+rVV10 relaxation of a slab, 5 runs (36 to 80 atoms): 70 to 703 s each on 16 vCPUs (AMD EPYC, Intel Xeon).", "r²SCAN+rVV10 levels of a slab (80 atoms): 168 s on 16 vCPUs (AMD EPYC)."]}